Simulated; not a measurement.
{"formula": "Zr2Be2Zn", "space_group": "Cmmm", "property": "relaxed structure and formation energy", "method": {"name": "r²SCAN", "program": "dft", "known_error": "On alloys and other crystals with few anions or none in our tests, it missed measured formation enthalpies by 0.05 eV per atom and volumes by 1.5% on average. Its competing phases and elements may have used any of our builds. Put on one zero, their energies agreed within 0.13 meV per atom in nine of ten, but about one magnetic run in fifty ended in another state."}, "notes": ["A learned potential took the relaxation's first steps, and DFT finished it. No distortion of lower symmetry was looked for, except any that an order of spins or orbitals brings, so the crystal may be unstable against one.", "The hull is built from a list of measured and predicted phases of these elements, in the same method. Most of those were relaxed by a learned potential and then loosely by DFT, which in a few left the potential's cell as it was.", "In our tests the cohesive energies of 22 transition metals missed by 0.4 eV per atom on average, and a compound carries its elements' errors in proportion.", "The states at the Fermi level are averaged over about 0.1 eV.", "The formation energy is relative to ω-Zr (lower in r²SCAN than its usual form), hcp Be and hcp Zn.", "Our list of phases has no other structure of this formula, so none was compared."], "structure": {"cell": {"a": 3.774, "b": 12.43, "c": 3.297}, "sites": [["Zr", "4i", 0, 0.1298, 0], ["Be", "4j", 0, 0.296, 0.5], ["Zn", "2c", 0.5, 0, 0.5]], "relaxed_in": "r²SCAN", "before_relaxation": {"source": "a calculated one from the Alexandria database", "space_group": "Cmmm", "cell": {"a": 3.786, "b": 12.399, "c": 3.318}, "sites": [["Zr", "4i", 0, 0.1304, 0], ["Be", "4j", 0, 0.2968, 0.5], ["Zn", "2c", 0.5, 0, 0.5]]}}, "values": {"formation_energy_eV_per_atom": -0.256, "energy_above_hull_meV_per_atom": 0, "cohesive_energy_eV_per_atom": 4.35, "band_gap_eV": 0.0, "states_at_fermi_level_per_eV_per_atom": 0.49, "unenhanced_sommerfeld_coefficient_mJ_per_K2_per_mol_of_atoms": 1.16, "density_g_per_cm3": 5.71, "volume_Å3_per_atom": 15.46, "magnetic_order": "none", "dimensions_of_bonding": 3, "is_polar": false, "nearest_neighbours_Å": {"Be–Be": 2.21, "Be–Zn": 2.54, "Zr–Be": 2.64}, "neighbours": {"Zr": "6 Be (2 at 2.64 and 4 at 2.67 Å), 4 Zn at 2.98 Å and 3 Zr (1 at 3.23 and 2 at 3.30 Å)", "Be": "2 Be at 2.21 Å (118° apart), 1 Zn at 2.54 Å and 6 Zr (2 at 2.64 and 4 at 2.67 Å)", "Zn": "2 Be at 2.54 Å (180° apart), 8 Zr at 2.98 Å and 2 Zn at 3.30 Å"}, "lowest_mixture_of_other_formulas": [{"formula": "ZrBe5", "space_group": "P6/mmm", "share_of_atoms": 0.48, "formation_energy_eV_per_atom": -0.262, "structure_is_from": "the Materials Project"}, {"formula": "ZrZn", "space_group": "Pm-3m", "share_of_atoms": 0.4, "formation_energy_eV_per_atom": -0.322, "structure_is_from": "the Materials Project"}, {"formula": "Zr", "share_of_atoms": 0.12}], "energy_above_that_mixture_meV_per_atom": -2}, "notes_on_the_results": {"notes": ["The relaxed crystal is itself among the listed phases, one from Alexandria.", "No lower state came from starting with parallel or opposed spins."]}, "run_times": {"relaxation_and_ground_state": ["The learned potential PET-MAD, first guess at the structure, which DFT may not use (5 atoms): 12 s on 4 vCPUs (AMD EPYC).", "r²SCAN single point, 11 runs: from 9 s (5 atoms, 448 k-points, light settings) to 18 s (10 atoms, 240 k-points, spin-polarised, light settings) on 4 vCPUs (Intel Xeon), summing to 2.5 min.", "r²SCAN single point, 2 runs (10 atoms, 288 k-points, spin-polarised, light settings): 9 to 13 s each on 16 vCPUs (Intel Xeon).", "r²SCAN relaxation (5 atoms, 480 k-points, 6 steps): 17 s on 4 vCPUs (Intel Xeon).", "r²SCAN single point with band energies (5 atoms, 576 k-points, bands at 432 k-points): 19 s on 4 vCPUs (Intel Xeon).", "Together these used 19 vCPU-minutes."]}}